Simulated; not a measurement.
{"formula": "SrCuCoF6", "space_group": "C2", "property": "dielectric response", "method": {"name": "r²SCAN+U (U = 2.3 eV on Co) finite displacements for the vibrations and the Born charges, by forces and Berry phases, and HSE06 perturbation theory for the electronic permittivity, at 0 K, in its magnetic order", "program": "dft", "known_error": "In our tests of this method on magnetic insulators in which HSE06 gave a value, most of them with a U, the electronic permittivity was typically 5% from the measured one (12 crystals, whose mean errors reached 10%), and the static one typically 7% (15, many measured at room temperature, whose mean errors reached 21%)."}, "notes": ["Perturbation theory here doesn't take r²SCAN with spin, so the electronic permittivity is HSE06's, on the same structure.", "The indices and the reflectance, at normal incidence, hold well below the gap and above the vibrations, and the polarisability is by Clausius and Mossotti's relation. A single permittivity is a mean over directions, and the single index and the reflectance follow from the mean electronic permittivity. The principal indices are listed lowest first, and the birefringence is their spread.", "Tensors have x along a and y in the plane of a and b, and a Born tensor is that of the atom at its site's listed position, with a row for each direction of the field. An element's sites are numbered in the structure's order.", "The listed frequencies are harmonic, at Γ and transverse, with each degenerate set given once. Stability away from Γ wasn't calculated.", "The static permittivity is for a cell that keeps its shape, so it leaves out any part from a piezoelectric strain.", "The remaining notes are on the crystal's structure and ground state.", "r²SCAN+U can choose the wrong magnetic order, or give one to a crystal that really has none."], "caution": "Some of these results are doubtful; see the notes after them.", "values": {"static_permittivity": 6.72, "electronic_permittivity": 2.17, "ionic_permittivity": 4.55, "refractive_index": 1.47, "principal_refractive_indices": [1.446, 1.48, 1.493], "birefringence": 0.047, "reflectance_below_the_gap": 0.037, "electronic_polarisability_Å3_per_formula_unit": 8.59, "static_permittivity_tensor": [[6.3, 0, 0.11], [0, 6.37, 0], [0.11, 0, 7.48]], "electronic_permittivity_tensor": [[2.18, 0, 0.03], [0, 2.23, 0], [0.03, 0, 2.1]], "born_charges_e": [{"site": "Sr", "mean": 2.52, "tensor": [[2.33, 0, 0.06], [0, 2.47, 0], [-0.02, 0, 2.77]]}, {"site": "Cu", "mean": 1.99, "tensor": [[2.07, 0, 0.17], [0, 2.23, 0], [0.15, 0, 1.67]]}, {"site": "Co", "mean": 2.09, "tensor": [[2.16, 0, 0.03], [0, 2.29, 0], [0.09, 0, 1.81]]}, {"site": "F1", "mean": -1.08, "tensor": [[-0.95, -0.08, -0.35], [-0.07, -1.3, -0.11], [-0.39, -0.08, -1.0]]}, {"site": "F2", "mean": -1.15, "tensor": [[-1.15, -0.07, 0.11], [-0.05, -1.16, -0.34], [0.12, -0.37, -1.14]]}, {"site": "F3", "mean": -1.07, "tensor": [[-1.18, 0.17, 0.1], [0.12, -1.04, 0.37], [0.16, 0.35, -0.98]]}], "infrared_active_frequencies_cm-1": [87, 111, 122, 129, 135, 148, 176, 177, 198, 220, 225, 225, 250, 261, 264, 300, 312, 346, 376, 402, 427, 438, 450, 465], "permittivity_that_each_adds": [1.2, 0.06, 0.5, 0.32, 0.17, 0.19, 0.05, 0.2, 0.37, 0.01, 0.06, 0.0, 0.0, 0.12, 0.18, 0.03, 0.04, 0.19, 0.33, 0.26, 0.07, 0.11, 0.04, 0.02], "other_optical_frequencies_cm-1": [], "highest_polar_longitudinal_frequency_cm-1": 524}, "structure": {"cell": {"a": 5.507, "b": 8.934, "c": 5.215, "beta": 92.59}, "sites": [["Sr", "2a", 0, 0, 0], ["Cu", "2b", 0, 0.3243, 0.5], ["Co", "2b", 0, 0.6647, 0.5], ["F", "4c", 0.1437, 0.4845, 0.7025], ["F", "4c", 0.1693, 0.8066, 0.7412], ["F", "4c", 0.178, 0.1738, 0.6942]], "relaxed_in": "r²SCAN+U (U = 2.3 eV on Co)", "starting_structure": "a calculated one from the Alexandria database"}, "ground_state": {"method": "r²SCAN+U", "program": "dft", "energy_above_hull_meV_per_atom": 47, "magnetic_order": "antiferromagnetic"}, "notes_on_the_results": {"notes": ["Of the 4.55 that the ions add to the mean permittivity, 1.20 comes from the vibration at 87 cm⁻¹ (kinetic energy 70% F and 27% Sr), 0.50 from that at 122 cm⁻¹ (82% F and 16% Sr) and 0.37 from that at 198 cm⁻¹ (51% F, 29% Cu and 15% Co). The polar vibrations' mean frequency, weighted by what each adds and taken over inverse squares, is 131 cm⁻¹.", "The lowest optical vibration's kinetic energy is 70% F and 27% Sr, and the highest one's 98% F.", "Where the gap without exact exchange is narrow or closed, as it is here, HSE06's electronic permittivity can be far off.", "A comparison in PBEsol, with a U of 3.32 eV on Co and 7 eV on Cu, on the crystal relaxed again, gave no result. The electrons, or their response, did not reach self-consistency. That relaxation, and any run in PBEsol with phonons or Berry phases, count in this record's times, but not in its values.", "The remaining notes are on the crystal's structure and ground state.", "The crystal's relaxation began in space group P312 with 9 atoms in the primitive cell, and didn't keep that symmetry.", "The crystal has moments on Cu, which has no U, and in our tests on such compounds the gap in r²SCAN+U was typically a third of HSE06's."]}, "run_times": {"this_property": ["r²SCAN+U finite-difference Γ-point phonons with their ground state (18 atoms, 90 k-points, spin-polarised): 88 min on 16 vCPUs (AMD EPYC).", "r²SCAN+U single point with Berry-phase polarisation, 28 runs (18 atoms, 245 k-points, spin-polarised): 26 s to 2.6 min each on 16 vCPUs, summing to 39 min.", "HSE06 single point (18 atoms, 36 k-points, spin-polarised): 10 min on 16 vCPUs (AMD EPYC).", "HSE06 DFPT permittivity and Born charges with their ground state (18 atoms, 36 k-points, further k-points of its own for the field's response, spin-polarised): 5.0 min on 32 vCPUs (AMD EPYC).", "PBEsol+U single point, 4 runs (18 atoms, spin-polarised): from 11 s (24 k-points, light settings) to 24 s (36 k-points) on 4 vCPUs (AMD EPYC), summing to 65 s.", "PBEsol+U single point (18 atoms, 150 k-points, spin-polarised): 22 s on 16 vCPUs (AMD EPYC).", "PBEsol+U search for the lowest filling of the orbitals, 2 runs (18 atoms, 12 k-points, spin-polarised, light settings): 11 to 40 s each on 4 vCPUs (AMD EPYC).", "PBEsol+U relaxation (18 atoms, 36 k-points, spin-polarised, 6 steps): 19 s on 16 vCPUs (AMD EPYC).", "PBEsol+U single point with band energies, 2 runs (18 atoms, 150 k-points, spin-polarised): 26 s (bands at 40 k-points) and 32 s (bands at 94 k-points) on 16 vCPUs (AMD EPYC).", "PBEsol+U DFPT Γ-point phonons, permittivity and Born charges with their ground state, with its SCF unconverged, 2 runs (18 atoms, 60 k-points, spin-polarised): 79 min to 1.7 h each on 16 vCPUs.", "Together these used 87 vCPU-hours."]}}